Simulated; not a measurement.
{"formula": "Na3BiO4", "space_group": "P2/c", "property": "Bader charges", "method": {"name": "r²SCAN, with Bader's analysis of the density", "program": "our DFT code", "known_error": "In our tests on over 100 crystals, our DFT code's and VASP's mean charges of an element differed by 0.01 e in the median, and by about 0.3 e at most, in perchlorates, where our DFT code's match a calculation with all the electrons."}, "notes": ["Sites are numbered by element in the order of the structure's list, and are given only where an element's atoms differ by 0.05 e or more.", "A Bader charge is not an oxidation state: in a salt it's usually smaller, and in an alloy it also counts how the atoms share the space.", "Our own script averages the atoms' charges, and gives any maximum of the density on a bond between two like atoms of a non-metal or metalloid to those atoms.", "The values leave out spin–orbit coupling.", "The remaining notes are on the crystal's structure and ground state.", "The gap in r²SCAN is typically 20 to 30% too narrow, by our tests."], "caution": "The crystal's structure or ground state is in some doubt; see the notes after the results.", "structure": {"cell": {"a": 5.839, "b": 6.676, "c": 5.652, "beta": 109.81}, "sites": [["Na", "2e", 0, 0.1023, 0.25], ["Na", "2e", 0, 0.6292, 0.25], ["Na", "2f", 0.5, 0.8816, 0.25], ["Bi", "2f", 0.5, 0.363, 0.25], ["O", "4g", 0.2646, 0.1538, 0.0315], ["O", "4g", 0.2913, 0.3989, 0.5012]], "relaxed_in": "r²SCAN", "starting_structure": "a measured one from the Crystallography Open Database"}, "values": {"mean_charges_e": {"Na": 0.87, "Bi": 2.48, "O": -1.27}, "charges_of_unlike_sites_e": {"O1": -1.3, "O2": -1.24}, "mean_basin_volumes_Å3": {"Na": 8.1, "Bi": 13.2, "O": 16.5}}, "ground_state": {"method": "r²SCAN", "program": "our DFT code", "energy_above_hull_meV_per_atom": 0, "magnetic_order": "none"}, "notes_on_the_results": {"notes": ["The remaining notes are on the crystal's structure and ground state.", "Learned potentials relaxed some other structures of this formula and put them higher, and DFT didn't calculate them, so one may still be lower."]}, "run_times": {"this_property": ["Our DFT code, r²SCAN single point with Bader charges (16 atoms, 192 k-points): 9 s on 16 vCPUs (AMD EPYC)."]}}